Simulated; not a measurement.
{"formula": "Sr3Ru2O9", "space_group": "P-1", "property": "electric field gradients and quadrupole couplings", "method": {"name": "r²SCAN", "program": "dft", "known_error": "In our tests on 74 crystals, none a known magnet or with a U, 83 quadrupole couplings lay typically 10% from the measured ones, but small ones can be far off, and in four salts with nearly degenerate d orbitals Fe's Mössbauer splittings were mostly 1.6 to 3 times too large."}, "notes": ["The gradients are for atoms at rest. Vzz is the tensor's principal value of largest size. A coupling is the size of eQVzz/h, for the isotope's tabulated quadrupole moment Q (Stone, IAEA, INDC(NDS)-0833, 2021). A site's number counts its element's sites in the structure's order.", "The gradients are those of the magnetic state, whose order, uneven filling of the orbitals or slight distortion can give a site a gradient or an asymmetry that the structure's symmetry forbids. Where it makes a site's atoms differ, the largest is given. An NQR line leaves out the hyperfine field of that order, which would split it.", "The remaining notes are on the crystal's structure and ground state.", "r²SCAN can choose the wrong magnetic order, or give one to a crystal that really has none."], "caution": "Some of these results are doubtful; see the notes after them.", "values": {"sites": {"Sr1": {"Vzz_1e21_V_per_m2": 4.32, "asymmetry": 0.84, "isotope": "87Sr", "quadrupole_coupling_size_MHz": 31.9, "highest_NQR_line_MHz": 4.99}, "Sr2": {"Vzz_1e21_V_per_m2": 4.5, "asymmetry": 0.78, "isotope": "87Sr", "quadrupole_coupling_size_MHz": 33.2, "highest_NQR_line_MHz": 5.25}, "Sr3": {"Vzz_1e21_V_per_m2": -7.1, "asymmetry": 0.45, "isotope": "87Sr", "quadrupole_coupling_size_MHz": 52.3, "highest_NQR_line_MHz": 8.58}, "Sr4": {"Vzz_1e21_V_per_m2": -6.26, "asymmetry": 0.55, "isotope": "87Sr", "quadrupole_coupling_size_MHz": 46.2, "highest_NQR_line_MHz": 7.5}, "Sr5": {"Vzz_1e21_V_per_m2": 5.98, "asymmetry": 0.97, "isotope": "87Sr", "quadrupole_coupling_size_MHz": 44.1, "highest_NQR_line_MHz": 6.75}, "Sr6": {"Vzz_1e21_V_per_m2": 8.45, "asymmetry": 0.72, "isotope": "87Sr", "quadrupole_coupling_size_MHz": 62.3, "highest_NQR_line_MHz": 9.94}, "Ru1": {"Vzz_1e21_V_per_m2": -14.0, "asymmetry": 0.87, "isotope": "101Ru", "quadrupole_coupling_size_MHz": 156, "highest_NQR_line_MHz": 42.1}, "Ru2": {"Vzz_1e21_V_per_m2": -14.3, "asymmetry": 0.83, "isotope": "101Ru", "quadrupole_coupling_size_MHz": 159, "highest_NQR_line_MHz": 43.2}, "Ru3": {"Vzz_1e21_V_per_m2": 11.1, "asymmetry": 0.86, "isotope": "101Ru", "quadrupole_coupling_size_MHz": 123, "highest_NQR_line_MHz": 33.3}, "Ru4": {"Vzz_1e21_V_per_m2": 12.7, "asymmetry": 0.96, "isotope": "101Ru", "quadrupole_coupling_size_MHz": 141, "highest_NQR_line_MHz": 37.6}, "O1": {"Vzz_1e21_V_per_m2": -6.58, "asymmetry": 0.44, "Vzz_axis": "at 89° to its shortest bond (to Ru)", "isotope": "17O", "quadrupole_coupling_size_MHz": 4.07, "highest_NQR_line_MHz": 1.18}, "O2": {"Vzz_1e21_V_per_m2": -7.0, "asymmetry": 0.57, "Vzz_axis": "at 88° to its shortest bond (to Ru)", "isotope": "17O", "quadrupole_coupling_size_MHz": 4.33, "highest_NQR_line_MHz": 1.23}, "O3": {"Vzz_1e21_V_per_m2": 8.72, "asymmetry": 0.6, "Vzz_axis": "at 34° to its shortest bond (to Ru)", "isotope": "17O", "quadrupole_coupling_size_MHz": 5.4, "highest_NQR_line_MHz": 1.53}, "O4": {"Vzz_1e21_V_per_m2": -8.67, "asymmetry": 0.58, "Vzz_axis": "at 86° to its shortest bond (to Ru)", "isotope": "17O", "quadrupole_coupling_size_MHz": 5.37, "highest_NQR_line_MHz": 1.52}, "O5": {"Vzz_1e21_V_per_m2": -7.24, "asymmetry": 0.15, "Vzz_axis": "at 88° to its shortest bond (to Ru)", "isotope": "17O", "quadrupole_coupling_size_MHz": 4.48, "highest_NQR_line_MHz": 1.34}, "O6": {"Vzz_1e21_V_per_m2": 5.47, "asymmetry": 0.36, "Vzz_axis": "towards a neighbouring Ru", "isotope": "17O", "quadrupole_coupling_size_MHz": 3.38, "highest_NQR_line_MHz": 0.99}, "O7": {"Vzz_1e21_V_per_m2": -6.24, "asymmetry": 0.74, "Vzz_axis": "at 89° to its shortest bond (to Ru)", "isotope": "17O", "quadrupole_coupling_size_MHz": 3.86, "highest_NQR_line_MHz": 1.07}, "O8": {"Vzz_1e21_V_per_m2": -6.9, "asymmetry": 0.39, "Vzz_axis": "at 89° to its shortest bond (to Ru)", "isotope": "17O", "quadrupole_coupling_size_MHz": 4.27, "highest_NQR_line_MHz": 1.25}, "O9": {"Vzz_1e21_V_per_m2": 7.24, "asymmetry": 0.27, "Vzz_axis": "towards a neighbouring Ru", "isotope": "17O", "quadrupole_coupling_size_MHz": 4.48, "highest_NQR_line_MHz": 1.32}, "O10": {"Vzz_1e21_V_per_m2": 8.79, "asymmetry": 0.76, "Vzz_axis": "at 30° to its shortest bond (to Ru)", "isotope": "17O", "quadrupole_coupling_size_MHz": 5.44, "highest_NQR_line_MHz": 1.5}, "O11": {"Vzz_1e21_V_per_m2": -9.83, "asymmetry": 0.37, "Vzz_axis": "at 85° to its shortest bond (to Ru)", "isotope": "17O", "quadrupole_coupling_size_MHz": 6.09, "highest_NQR_line_MHz": 1.78}, "O12": {"Vzz_1e21_V_per_m2": -8.67, "asymmetry": 0.68, "Vzz_axis": "at 86° to its shortest bond (to Ru)", "isotope": "17O", "quadrupole_coupling_size_MHz": 5.36, "highest_NQR_line_MHz": 1.5}, "O13": {"Vzz_1e21_V_per_m2": 7.95, "asymmetry": 0.52, "Vzz_axis": "at 31° to its shortest bond (to Ru)", "isotope": "17O", "quadrupole_coupling_size_MHz": 4.92, "highest_NQR_line_MHz": 1.41}, "O14": {"Vzz_1e21_V_per_m2": 9.56, "asymmetry": 0.58, "Vzz_axis": "at 31° to its shortest bond (to Ru)", "isotope": "17O", "quadrupole_coupling_size_MHz": 5.92, "highest_NQR_line_MHz": 1.68}, "O15": {"Vzz_1e21_V_per_m2": -8.41, "asymmetry": 0.47, "Vzz_axis": "at 84° to its shortest bond (to Ru)", "isotope": "17O", "quadrupole_coupling_size_MHz": 5.21, "highest_NQR_line_MHz": 1.5}, "O16": {"Vzz_1e21_V_per_m2": 6.82, "asymmetry": 0.09, "Vzz_axis": "towards a neighbouring Ru", "isotope": "17O", "quadrupole_coupling_size_MHz": 4.22, "highest_NQR_line_MHz": 1.26}, "O17": {"Vzz_1e21_V_per_m2": -8.28, "asymmetry": 0.27, "Vzz_axis": "at 87° to its shortest bond (to Ru)", "isotope": "17O", "quadrupole_coupling_size_MHz": 5.12, "highest_NQR_line_MHz": 1.52}, "O18": {"Vzz_1e21_V_per_m2": 6.58, "asymmetry": 0.33, "Vzz_axis": "towards a neighbouring Ru", "isotope": "17O", "quadrupole_coupling_size_MHz": 4.07, "highest_NQR_line_MHz": 1.2}}}, "structure": {"cell": {"a": 6.968, "b": 8.149, "c": 14.132, "alpha": 80.15, "beta": 85.49, "gamma": 80.95}, "sites": [["Sr", "2i", 0.0997, 0.2649, 0.1967], ["Sr", "2i", 0.1133, 0.2474, 0.6919], ["Sr", "2i", 0.2527, 0.017, 0.4412], ["Sr", "2i", 0.259, 0.0308, 0.943], ["Sr", "2i", 0.386, 0.5118, 0.3785], ["Sr", "2i", 0.3939, 0.5065, 0.8784], ["Ru", "2i", 0.1411, 0.6515, 0.5816], ["Ru", "2i", 0.143, 0.6554, 0.0782], ["Ru", "2i", 0.3421, 0.8416, 0.1836], ["Ru", "2i", 0.3464, 0.8435, 0.6823], ["O", "2i", 0.0325, 0.7467, 0.472], ["O", "2i", 0.0386, 0.7654, 0.969], ["O", "2i", 0.0399, 0.4487, 0.3424], ["O", "2i", 0.0597, 0.8574, 0.1423], ["O", "2i", 0.0637, 0.8703, 0.6387], ["O", "2i", 0.0681, 0.4418, 0.8677], ["O", "2i", 0.2599, 0.8525, 0.3063], ["O", "2i", 0.2654, 0.8806, 0.8001], ["O", "2i", 0.2767, 0.4479, 0.5521], ["O", "2i", 0.283, 0.4567, 0.0572], ["O", "2i", 0.2901, 0.6061, 0.2044], ["O", "2i", 0.2982, 0.6108, 0.7082], ["O", "2i", 0.3594, 0.0481, 0.1173], ["O", "2i", 0.3768, 0.0404, 0.606], ["O", "2i", 0.3815, 0.7508, 0.5499], ["O", "2i", 0.3882, 0.2232, 0.3005], ["O", "2i", 0.3917, 0.7665, 0.0485], ["O", "2i", 0.3964, 0.2241, 0.7948]], "relaxed_in": "r²SCAN", "starting_structure": "a calculated one from the Alexandria database"}, "ground_state": {"method": "r²SCAN", "program": "dft", "energy_above_hull_meV_per_atom": 18, "magnetic_order": "ferrimagnetic", "kind_of_order_is_decided_in_this_method": false}, "notes_on_the_results": {"notes": ["By Löwdin's projections, O10's p orbital along the axis of Vzz holds 1.43 electrons, and the two across it 1.67 each on average; O11's p orbital along the axis of Vzz holds 1.77 electrons, and the two across it 1.55 each on average; O14's p orbital along the axis of Vzz holds 1.41 electrons, and the two across it 1.68 each on average. These counts move charge from anions to cations, so they compare only between sites with like neighbours, and to about 0.03 electron. In our tests such counts followed large changes of a gradient, but not always those of about 10%.", "Where the asymmetry is near 1, Vzz's sign and axis say little.", "The remaining notes are on the crystal's structure and ground state.", "The crystal's relaxation began in space group R-3c with 28 atoms in the primitive cell, and didn't keep that symmetry.", "The magnetic order is undecided, since the orders that were compared may have ended in different structures or states.", "Without a U, the gap in r²SCAN of a compound with moments on an open d shell can be several times too narrow.", "The ground state leaves out spin–orbit coupling, which is strong on Ru, and can change or remove the moments, and with them the order and any gap."]}, "run_times": {"this_property": ["r²SCAN single point with electric field gradients (56 atoms, 60 k-points, spin-polarised): 4.2 min on 16 vCPUs (Intel Xeon).", "r²SCAN single point (56 atoms, 60 k-points, spin-polarised): 4.5 min on 16 vCPUs (Intel Xeon).", "Together these used 2.3 vCPU-hours."]}}